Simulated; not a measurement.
{"formula": "NbNi12Al3", "space_group": "P4/mmm", "property": "Bader charges", "method": {"name": "r²SCAN, with Bader's analysis of the density", "program": "our DFT code", "known_error": "In our tests on over 100 crystals, our DFT code's and VASP's mean charges of an element differed by 0.01 e in the median, and by about 0.3 e at most, in perchlorates, where our DFT code's match a calculation with all the electrons."}, "notes": ["Sites are numbered by element in the order of the structure's list, and are given only where an element's atoms differ by 0.05 e or more.", "A Bader charge is not an oxidation state: in a salt it's usually smaller, and in an alloy it also counts how the atoms share the space.", "Our own script averages the atoms' charges, and gives any maximum of the density on a bond between two like atoms of a non-metal or metalloid to those atoms.", "Electrons between the atoms, as in an electride, count as an atom's unless the density has a maximum there."], "caution": "The crystal's structure or ground state is in some doubt; see the notes after the results.", "structure": {"cell": {"a": 3.567, "c": 14.105}, "sites": [["Nb", "1a", 0, 0, 0], ["Ni", "1c", 0.5, 0.5, 0], ["Ni", "1d", 0.5, 0.5, 0.5], ["Ni", "2h", 0.5, 0.5, 0.2533], ["Ni", "4i", 0, 0.5, 0.1294], ["Ni", "4i", 0, 0.5, 0.3771], ["Al", "1b", 0, 0, 0.5], ["Al", "2g", 0, 0, 0.2557]], "relaxed_in": "r²SCAN", "starting_structure": "a calculated one, made by putting other elements into a structure from the Materials Project or the Crystallography Open Database and relaxing it with the learned potential PET-OMat"}, "values": {"mean_charges_e": {"Nb": 1.28, "Ni": -0.61, "Al": 2.01}, "charges_of_unlike_sites_e": {"Ni1": -0.43, "Ni2": -0.61, "Ni3": -0.65, "Ni4": -0.53, "Ni5": -0.72}, "mean_basin_volumes_Å3": {"Nb": 11.9, "Ni": 12.7, "Al": 5.2}}, "ground_state": {"method": "r²SCAN", "program": "our DFT code", "energy_above_hull_meV_per_atom": 1, "magnetic_order": "ferromagnetic", "kind_of_order_is_decided_in_this_method": false}, "notes_on_the_results": {"notes": ["The remaining notes are on the crystal's structure and ground state.", "The magnetic order is undecided, since the lowest states are too close to rank with confidence. DFT often gives a metal weak moments that the real one lacks, so this one's may not be real."]}, "run_times": {"this_property": ["Our DFT code, r²SCAN single point with Bader charges (16 atoms, 1,352 k-points, spin-polarised): 78 s on 16 vCPUs (AMD EPYC)."]}}